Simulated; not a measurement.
{"formula": "Co3Al2Si3O12", "space_group": "Ia-3d", "property": "relaxed structure and ground state", "method": {"name": "optB86b-vdW", "program": "VASP 6.6.1", "in_general": "The crystal is relaxed with density functional theory in VASP, a plane-wave PAW code, using optB86b-vdW, a nonlocal van der Waals functional, with spin. DFT starts from a learned potential's guess (PET-MAD or PET-OMat) where that lies near the starting structure, and from the starting structure too where the guess goes far. A few collinear magnetic orders are tried wherever a moment survives, and the relaxation keeps the starting symmetry unless such an order lowers it. All this is at 0 K, for perfectly ordered crystals, without zero-point energy, spin–orbit coupling or a Hubbard U. VASP gives the energies, forces and stresses, and our own optimiser moves the atoms and the cell, with the stress corrected for the finite cutoff.", "caveats": ["This functional's exchange is a GGA's, which makes a magnetic insulator's gap far too narrow, or closes it. In our test rev-vdW-DF2 gave NiCl₂ 1.0 eV, where HSE06 gave 4.2."]}, "notes": ["This functional's exchange is a GGA's, which makes a magnetic insulator's gap far too narrow, or closes it. In our test rev-vdW-DF2 gave NiCl₂ 1.0 eV, where HSE06 gave 4.2."], "values": {"volume_Å3_per_atom": 9.45, "density_g_per_cm3": 4.45, "formation_energy_eV_per_atom": -2.299, "band_gap_eV": 0.97, "least_direct_gap_eV": 0.97, "magnetic_order": "antiferromagnetic", "net_spin_moment_μB_per_formula_unit": 0.0, "largest_atomic_spin_moment_μB": 2.55}, "structure": {"cell": {"a": 11.478}, "sites": [["Co", "24c", 0.125, 0, 0.25], ["Al", "16a", 0, 0, 0], ["Si", "24d", 0.375, 0, 0.25], ["O", "96h", 0.0335, 0.0528, 0.6527]], "relaxed_in": "optB86b-vdW", "starting_structure": "a measured one from the Crystallography Open Database", "before_relaxation": {"space_group": "Ia-3d", "cell": {"a": 11.46}, "sites": [["Co", "24c", 0.125, 0, 0.25], ["Al", "16a", 0, 0, 0], ["Si", "24d", 0.375, 0, 0.25], ["O", "96h", 0.0336, 0.0512, 0.6529]]}}, "measured": ["Measured at an unlisted temperature: a = 11.460 Å (Ross et al., American Mineralogist 81, 61, 1996; COD 9001715). The relaxed volume is 0.5% larger. In the measured cell, the relaxed fractional coordinates put every atom within 0.02 Å of its measured place."], "notes_on_the_results": {"notes": ["Relaxed Co₃Al₂Si₃O₁₂: space group Ia-3d, 80 atoms in the primitive cell, 9.45 Å³ per atom, 4.45 g/cm³", "Neighbours: Co has 8 O (4 at 2.22 and 4 at 2.32 Å). Al has 6 O at 1.89 Å [AlO₆ octahedron]. Si has 4 O at 1.65 Å [SiO₄ tetrahedron, angles 101 to 114°]. O has 1 Si at 1.65 Å, 1 Al at 1.89 Å (Si–O–Al 130°) and 2 Co at 2.22 and 2.32 Å. The shortest Co–Si distance is 2.87 Å, Co–Al 3.21 Å, Al–Si 3.21 Å, Co–Co 3.51 Å and Si–Si 3.51 Å.", "Formation energy: −2.299 eV per atom, from ferromagnetic hcp Co (space group P6_3/mmc), fcc Al (space group Fm-3m), Si (space group Fd-3m) and O₂ molecules.", "Magnetism: antiferromagnetic, with no net moment. Spins are parallel out to 3.51 Å, and opposed in all of the Co–Co pairs at 5.37 Å and in all at 5.74 Å. The moments within atomic spheres, whose radii are about 0.4 of each atom's shortest bond and so grow with it, are Co ±2.55, O ±0.07 μB. A doubled cell would be over our limit of 80 atoms, so spins that are one cell apart were parallel in every start.", "This is the lowest state found from four collinear starts. On the structure relaxed from parallel spins, rougher runs with fewer k-points give the states these energies in meV per Co, by the share of Co–Co pairs that are opposed: this order (none at 3.51 Å and all at 5.37 Å), −4.9; parallel, 0; half at 3.51 Å and half at 5.37 Å, +0.5; no moments, +1840. With the full k-points, and relaxed only where that promised a gain, this state lies 4.9 meV per Co below parallel spins. Relaxing this order promised next to no gain, so its structure is the one to which the parallel start relaxed. In the list, the state at +1840 is a metal.", "Band gap (optB86b-vdW): 0.97 eV, direct, at H."]}, "run_times": {"this_calculation": ["The learned potential PET-OMat, first guess at the structure, which DFT may not use (80 atoms): 12 s on 4 vCPUs (Intel Xeon).", "VASP, optB86b-vdW single point, 8 runs (80 atoms): from 5.7 min (3×3×3 k-mesh, light settings) to 26 min (32 k-points, spin-polarised) on 32 vCPUs, summing to 95 min.", "The learned potential PET-OMat, finite-difference Hessian to precondition DFT's relaxation (80 atoms): 16 s on 4 vCPUs (AMD EPYC).", "VASP, optB86b-vdW relaxation (80 atoms, 3×3×3 k-mesh, spin-polarised, 4 steps): 37 min on 32 vCPUs (AMD EPYC).", "VASP, optB86b-vdW single point with band energies (80 atoms, 3×3×3 k-mesh, bands at 57 k-points, spin-polarised): 2.1 h on 32 vCPUs (AMD EPYC).", "Together these used 138 vCPU-hours."]}}